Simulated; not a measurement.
{"formula": "LiInS2", "space_group": "Pna2_1", "property": "refractive index and optical absorption", "method": {"name": "r²SCAN by independent particles, moved to HSE06's gap, without excitons, local fields, phonons or spin–orbit coupling", "program": "dft", "known_error": "In our tests on 54 crystals with direct gaps over 1.2 eV, it missed the refractive index measured below the gap by 3% on average, while Abbe numbers were about a quarter too high, and absorption near the edge was often only half the measured."}, "notes": ["The onsets share the error of HSE06's gap. In our tests on 150 semiconductors to which it gave 1 to 4 eV, HSE06 missed the measured gap by 0.3 eV on average, and was up to about 1 eV too narrow in ionic ones.", "The remaining notes are on the crystal's structure and ground state.", "The gap in r²SCAN is typically 20 to 30% too narrow, by our tests."], "values": {"refractive_index_at_long_wavelengths": 2.16, "electronic_permittivity": 4.65, "refractive_index_at_589_nm": 2.26, "refractive_index_at_589_nm_by_polarisation": {"along a": 2.25, "along b": 2.25, "along c": 2.26}, "birefringence_at_long_wavelengths": 0.013, "birefringence_at_589_nm": 0.017, "abbe_number": 16, "onset_of_direct_absorption_at_1_per_μm_eV": 3.34, "onset_above_band_gap_eV": 0.02, "onset_of_direct_absorption_at_10_per_μm_eV": 4.0, "direct_absorption_at_589_nm_per_μm": 0, "efficiency_of_an_ideal_solar_cell_0.5_μm_thick_by_direct_absorption_percent": 2.0}, "measured": ["The measured refractive index is 2.164, for light polarised along a, at 1,064 nm, at 293 K, on a single crystal (Fossier et al., arXiv:physics/0307082, 2003). In this crystal's measurements the axes have been renamed where needed, so that they should be the calculated cell's. The papers may name them otherwise.", "The measured refractive index is 2.129, for light polarised along b, at 1,064 nm, at 293 K, on a single crystal (Fossier et al., arXiv:physics/0307082, 2003). In this crystal's measurements the axes have been renamed where needed, so that they should be the calculated cell's. The papers may name them otherwise.", "The measured refractive index is 2.173, for light polarised along c, at 1,064 nm, at 293 K, on a single crystal (Fossier et al., arXiv:physics/0307082, 2003). In this crystal's measurements the axes have been renamed where needed, so that they should be the calculated cell's. The papers may name them otherwise.", "An index that is measured with visible or near-infrared light lies above its long-wavelength limit, and the more so the nearer the light is to the gap.", "Measured: refractive index 2.2011 (single crystal, at 600 nm, least principal value, as-grown).", "Measured: refractive index 2.4208 (single crystal, at 425 nm, greatest principal value, as-grown).", "Measured: refractive index 2.2344 (single crystal, at 650 nm, greatest principal value, as-grown).", "Measured: refractive index 2.1288 (at 1064 nm, least principal value, 293 K).", "Measured: refractive index 2.2455 (single crystal, at 600 nm, middle principal value, as-grown).", "Measured: refractive index 2.1538 (single crystal, at 1600 nm, greatest principal value, as-grown).", "Measured: refractive index 2.0566 (at 10600 nm, middle principal value, 293 K)."], "structure": {"cell": {"a": 6.934, "b": 8.095, "c": 6.527}, "sites": [["Li", "4a", 0.0852, 0.1242, 0], ["In", "4a", 0.0812, 0.6256, 0.0019], ["S", "4a", 0.081, 0.6279, 0.3818], ["S", "4a", 0.083, 0.1231, 0.3751]], "relaxed_in": "r²SCAN", "starting_structure": "a measured one from the Crystallography Open Database"}, "ground_state": {"method": "r²SCAN", "program": "dft", "energy_above_hull_meV_per_atom": 0, "magnetic_order": "none"}, "notes_on_the_results": {"notes": ["Every transition is moved up by 0.56 eV, which makes the least direct gap 3.32 eV, as in HSE06. That is also its band gap.", "The transition across r²SCAN's least direct gap, at Γ, is allowed: its Kane energy 2|p|²/m is 5.05 eV, as a mean over polarisations (7.2 along a, 0.00 along b and 8.0 along c). That is summed over the 2 transitions within about 0.03 eV of the lowest. Another strong transition lies only 0.05 eV higher, and isn't counted.", "The polarisations' onsets lie close together: their spread, from where one reaches 1 per μm to where all do, is 0.05 eV.", "Up to 10 eV, the mean ε₂, smoothed, has peaks of 5.8 at 5.3 eV and 7.4 at 7.5 eV."]}, "run_times": {"this_property": ["HSE06 single point with band energies (16 atoms, 36 k-points, bands at 4 k-points): 50 s on 16 vCPUs (AMD EPYC).", "r²SCAN single point with independent-particle optics, 2 runs (16 atoms, 48 k-points): 41 s (1 k-point for the optics, 31 empty bands) and 11 min (69 empty bands) on 4 vCPUs (Intel Xeon).", "Together these used 60 vCPU-minutes."]}}